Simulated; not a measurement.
{"formula": "SrLa2MgCo", "space_group": "P4/mmm", "property": "electric field gradients and quadrupole couplings", "method": {"name": "r²SCAN", "program": "dft", "known_error": "In our tests on 74 crystals, 83 quadrupole couplings of various elements lay typically 10% from the measured ones, and within 25% four times in five, though small ones can be far off."}, "notes": ["The gradients are for atoms at rest. Vzz is the tensor's principal value of largest size. A coupling is the size of eQVzz/h, for the isotope's tabulated quadrupole moment Q (Stone, IAEA, INDC(NDS)-0833, 2021).", "The remaining notes are on the crystal's structure and ground state.", "r²SCAN puts the magnetic metals Cr, Fe and Co too low in energy beside many of their compounds, so one that has been made can seem unstable, most of all where that element is among its competing phases."], "caution": "Some of these results are doubtful; see the notes after them.", "structure": {"cell": {"a": 5.364, "c": 5.463}, "sites": [["Sr", "1a", 0, 0, 0], ["La", "2e", 0, 0.5, 0.5], ["Mg", "1c", 0.5, 0.5, 0], ["Co", "1d", 0.5, 0.5, 0.5]], "relaxed_in": "r²SCAN", "starting_structure": "a calculated one from the Alexandria database"}, "values": {"sites": {"Sr": {"Vzz_1e21_V_per_m2": 0.47, "asymmetry": 0.0, "isotope": "87Sr", "quadrupole_coupling_size_MHz": 3.49, "highest_NQR_line_MHz": 0.582}, "La": {"Vzz_1e21_V_per_m2": -3.43, "asymmetry": 0.22, "isotope": "139La", "quadrupole_coupling_size_MHz": 17.1, "highest_NQR_line_MHz": 3.65}, "Mg": {"Vzz_1e21_V_per_m2": -2.92, "asymmetry": 0.0, "isotope": "25Mg", "quadrupole_coupling_size_MHz": 14.1, "highest_NQR_line_MHz": 4.22}, "Co": {"Vzz_1e21_V_per_m2": -10.0, "asymmetry": 0.0, "Vzz_axis": "along c (towards a neighbouring Mg)", "isotope": "59Co", "quadrupole_coupling_size_MHz": 102, "highest_NQR_line_MHz": 21.8}}}, "ground_state": {"method": "r²SCAN", "program": "dft", "energy_above_hull_meV_per_atom": 109, "magnetic_order": "none"}, "notes_on_the_results": {"notes": ["By Löwdin's projections, Co's d orbitals hold 8.05 electrons, and dxy + dx²−y² − (dxz + dyz)/2 − dz² is −0.07, with z along the axis of Vzz. These counts move charge from anions to cations, so they compare only between sites with like neighbours, and to about 0.03 electron. A positive imbalance makes Vzz more positive, but uneven p orbitals, which aren't counted, often outweigh it.", "At Sr, La and Mg, a coarser mesh of k-points may change the gradient by up to a quarter, or by 0.04 × 10²¹ V/m² where it is small."]}, "run_times": {"this_property": ["r²SCAN single point with electric field gradients, 2 runs (5 atoms): 21 s (1,152 k-points) and 31 s (2,420 k-points) on 4 vCPUs (AMD EPYC).", "r²SCAN single point (5 atoms, 588 k-points): 15 s on 4 vCPUs (AMD EPYC).", "Together these used 4.5 vCPU-minutes."]}}